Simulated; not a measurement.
{"material": "P-3m1 Ti₂O(10-10) on I4/mmm TiAl₃(101)", "family": "joints between two conductors", "design": {"substrate": "TiAl3", "film": "Ti2O", "fit": 1}, "method": "One abrupt interface between two stoichiometric slabs in vacuum, at 0 K, with the film strained to the substrate. Indices are on the axes of each space group's standard setting. Each crystal was relaxed beforehand in r²SCAN+rVV10 in VASP. The learned potential PET-MAD ranked its faces and endings, and with D3 chose the arrangement, and but for magnetic metals and some other magnets set the film's thinning and inner displacements and each slab's far face, which DFT holds as they are. r²SCAN+rVV10 in our DFT code (PAW, 480 eV, dipole correction) relaxed up to 6 Å on each side of the interface, and the same atoms of each slab alone, for up to three pairs of endings. The values are those of the pair with the highest work of separation less the cost of its two cuts, which is the potential's less what the bare slabs gain in DFT.", "check_against_measurements": {"summary": "The works were compared with published values for 30 pairs. The 6 pairs of solid elements, whose values rest on estimated surface energies, were 0.27 J/m² off (root mean square), but the 24 of a metal on a carbide, nitride or boride, mostly measured as liquid drops and then raised by 28% (the median by which the solid metals' calculated surface energies exceed their liquids' measured surface tensions), were 1.3 J/m² too high on average, and their differences hardly beat predicting none (1.15 against 1.26 J/m²). The work functions of 41 faces, nearly all of elements, were 0.31 eV off, and 0.11 eV too low on average. Works between other compounds, and the distance, are unchecked. About a fifth of the library was added after this comparison: most of its magnets, ordered alloys and semimetals, every crystal of over 24 atoms, and those with Pr, Nd or a noble gas.", "properties": {"work of separation": {"bar": "missed, with an error in a change of 1.18 J/m², against a bar of 0.45 and 1.44 for predicting no change", "least_change_taken_as_resolved": "1.45 J/m²"}, "contact potential": {"bar": "missed, with an error in a change of 0.41 eV, against a bar of 0.30 and 0.82 for predicting no change", "least_change_taken_as_resolved": "0.45 eV"}}}, "warnings": ["Nothing tests whether the two crystals would react, or whether this interface could be grown. Other faces, endings or oxygen contents can give very different values."], "substrate": {"formula": "TiAl3", "space_group": "I4/mmm", "lattice_lengths_A": [3.816, 3.816, 8.548], "face": "(101)", "cells_in_the_ending": 1, "outer_planes_before_relaxing": "Al, Ti at 0.9 Å, Al at 1.7 Å, Al at 2.6 Å", "bare_work_function_eV": 4.47}, "film": {"formula": "Ti2O", "space_group": "P-3m1", "lattice_lengths_A": [2.948, 2.948, 4.814], "face": "(10-10)", "cells_in_the_ending": 1, "outer_planes_before_relaxing": "Ti, Ti at 0.9 Å, O at 1.7 Å, Ti at 2.6 Å", "note": "The lattice lengths are the unstrained crystal's, and the bare levels the strained film's.", "bare_work_function_eV": 3.79}, "fit": "5 cells of Ti₂O(10-10) on 4 of TiAl₃(101), with [2-423] along [010], in 71.4 Å² and 139 atoms; the film is strained by +0.4% and +0.3% in the plane and −0.1% along its normal", "values": {"work_of_separation_J_per_m2": 3.88, "shortest_distance_across_A": 2.5, "contact_potential_eV": -0.68}, "standard_errors": {}, "definitions": {"work_of_separation_J_per_m2": "The energy to part the interface into two relaxed slabs, with the film still strained.", "shortest_distance_across_A": "The shortest distance between an atom of the substrate and one of the film.", "contact_potential_eV": "The film's work function less the substrate's, on the bare faces that join."}, "search": ["the learned potential PET-MAD, with D3's dispersion, relaxed 64 placings of 4 pairs of endings, and has a work of separation of 3.95 J/m² for this one", "TiAl₃ ends, before relaxing and in one cell of its face, in Al, Ti at 0.9 Å, Al at 1.7 Å, Al at 2.6 Å", "Ti₂O ends, before relaxing and in one cell of its face, in Ti, Ti at 0.9 Å, O at 1.7 Å, Ti at 2.6 Å"], "other_endings": ["in the same DFT with TiAl₃ ending in Al, Al at 0.9 Å, Ti at 1.7 Å, Al at 2.6 Å, which ranks 0.36 J/m² behind: contact potential −0.27 eV and work of separation 3.52 J/m² (its joined cell's furthest atom, of Al, moved 0.99 Å)", "in the same DFT with Ti₂O ending in O, Ti at 0.9 Å, Ti at 1.7 Å, O at 2.6 Å, which ranks 1.23 J/m² behind: contact potential +0.14 eV and work of separation 2.63 J/m² (its joined cell's furthest atom, of Al, moved 0.61 Å)"], "bonding": "shortest distance across 2.50 Å (Ti–Al, the film's atom first); contacts within 1.17 times their covalent radii and 0.7 Å of both atoms' shortest: Ti–Al 21.0 per nm² at 2.50–3.06 Å, Ti–Ti 11.2 per nm² at 2.70–3.31 Å", "structure": {"cell_A": [[7.631, 0.0, 0.0], [3.816, 9.361, 0.0], [0.0, 0.0, 40.32]], "symbols": "Al Al Ti Al Al Al Ti Al Al Al Ti Al Al Al Ti Al Al Al Ti Al Al Al Ti Al Al Al Ti Al Al Al Ti Al Al Al Ti Al Al Al Ti Al Al Al Ti Al Al Al Ti Al Al Al Ti Al Al Al Ti Al Al Al Ti Al Al Al Ti Al O Ti Ti O Ti Ti O Ti Ti O Ti Ti O Ti Ti O Ti Ti O Ti Ti O Ti Ti O Ti Ti O Ti Ti O Ti Ti O Ti Ti O Ti Ti O Ti Ti O Ti Ti O Ti Ti O Ti Ti O Ti Ti O Ti Ti O Ti Ti O Ti Ti O Ti Ti O Ti Ti O Ti Ti O Ti Ti", "substrate_atoms": 64, "positions_from_the_learned_potential_A": [[1.9, 3.54, 7.21], [3.81, 1.86, 7.95], [1.91, 0.01, 8.79], [1.91, 2.73, 9.72], [3.81, 0.78, 10.56], [3.81, 3.52, 11.42], [1.91, 1.57, 12.28], [1.91, 4.3, 13.15], [3.82, 2.35, 14.02], [1.9, 0.39, 14.87], [1.91, 3.12, 15.75], [3.76, 1.17, 16.6], [3.81, 3.89, 17.45], [1.93, 1.94, 18.49], [11.4, 9.34, 19.47], [4.03, 2.77, 19.92], [3.81, 8.22, 7.21], [5.72, 6.54, 7.95], [3.81, 4.69, 8.79], [3.81, 7.41, 9.72], [5.72, 5.46, 10.56], [5.72, 8.2, 11.42], [3.82, 6.25, 12.28], [3.82, 8.98, 13.15], [5.72, 7.03, 14.02], [3.81, 5.08, 14.86], [3.83, 7.8, 15.77], [5.68, 5.86, 16.59], [5.71, 8.62, 17.54], [3.83, 6.64, 18.47], [1.95, 4.61, 19.31], [6.05, 7.55, 20.06], [5.72, 3.54, 7.21], [7.63, 1.86, 7.95], [5.72, 0.01, 8.79], [5.72, 2.73, 9.72], [7.63, 0.78, 10.56], [7.63, 3.52, 11.42], [5.72, 1.57, 12.28], [5.72, 4.3, 13.15], [7.63, 2.35, 14.02], [5.73, 0.4, 14.92], [5.72, 3.13, 15.71], [7.68, 1.18, 16.64], [7.63, 3.92, 17.42], [5.7, 1.88, 18.19], [7.71, 9.36, 19.22], [7.44, 2.77, 19.81], [7.63, 8.22, 7.21], [9.54, 6.54, 7.95], [7.63, 4.69, 8.79], [7.63, 7.41, 9.72], [9.54, 5.46, 10.56], [9.54, 8.2, 11.42], [7.63, 6.25, 12.28], [7.63, 8.98, 13.15], [9.54, 7.03, 14.02], [7.64, 5.09, 14.88], [7.63, 7.83, 15.75], [9.58, 5.85, 16.63], [9.58, 8.53, 17.53], [7.6, 6.57, 18.22], [5.68, 4.71, 19.16], [9.2, 7.13, 20.09], [6.87, 9.3, 33.11], [4.29, 3.81, 32.46], [3.94, 1.04, 31.73], [1.97, 0.95, 30.79], [5.34, 2.75, 29.92], [5.06, 0.08, 29.11], [3.11, 0.02, 28.26], [4.21, 3.68, 27.41], [3.92, 1.04, 26.58], [1.96, 0.96, 25.72], [5.38, 2.78, 24.83], [5.09, 0.1, 24.17], [3.12, 0.01, 23.29], [4.26, 3.8, 22.32], [4.07, 0.97, 21.78], [6.1, 3.68, 33.11], [7.34, 7.55, 32.46], [6.99, 4.79, 31.73], [5.02, 4.7, 30.79], [8.4, 6.49, 29.92], [8.12, 3.83, 29.11], [6.16, 3.76, 28.26], [7.27, 7.42, 27.41], [6.97, 4.75, 26.56], [5.04, 4.69, 25.69], [8.39, 6.48, 24.94], [8.13, 3.82, 23.97], [6.2, 3.85, 23.06], [7.39, 7.55, 22.41], [7.12, 4.95, 21.39], [9.16, 7.43, 33.11], [6.58, 1.93, 32.46], [10.04, 8.53, 31.73], [8.07, 8.44, 30.79], [7.63, 0.88, 29.92], [3.54, 7.57, 29.11], [9.21, 7.5, 28.26], [6.5, 1.81, 27.41], [10.06, 8.5, 26.6], [8.08, 8.42, 25.78], [7.66, 0.89, 24.82], [3.6, 7.54, 24.06], [9.22, 7.49, 23.35], [6.63, 1.99, 22.26], [10.08, 8.68, 21.88], [0.76, 1.81, 33.11], [9.63, 5.68, 32.46], [1.65, 2.92, 31.73], [7.31, 2.83, 30.79], [3.05, 4.62, 29.92], [2.78, 1.95, 29.11], [0.82, 1.89, 28.26], [9.56, 5.55, 27.41], [1.63, 2.9, 26.56], [7.32, 2.82, 25.7], [3.08, 4.63, 24.89], [2.79, 1.99, 24.05], [0.9, 1.86, 23.12], [9.51, 5.62, 22.38], [1.78, 2.7, 21.43], [3.81, 5.56, 33.11], [1.24, 0.06, 32.46], [4.7, 6.66, 31.73], [2.73, 6.57, 30.79], [6.11, 8.37, 29.92], [5.83, 5.7, 29.11], [3.87, 5.63, 28.26], [4.98, 9.3, 27.41], [4.71, 6.61, 26.56], [2.73, 6.56, 25.74], [6.12, 8.38, 24.91], [5.83, 5.74, 23.94], [3.84, 5.65, 23.16], [5.06, 9.25, 22.26], [4.16, 6.52, 21.28]], "relaxed_positions_A": [[1.9, 3.54, 7.21], [3.81, 1.86, 7.95], [1.91, 0.01, 8.79], [1.91, 2.73, 9.72], [3.81, 0.78, 10.56], [3.81, 3.52, 11.42], [1.91, 1.57, 12.28], [1.91, 4.3, 13.15], [3.82, 2.35, 14.02], [1.9, 0.4, 14.89], [1.91, 3.14, 15.78], [3.78, 1.18, 16.63], [3.83, 3.94, 17.48], [1.94, 1.96, 18.53], [11.36, 9.39, 19.54], [4.06, 2.82, 19.97], [3.81, 8.22, 7.21], [5.72, 6.54, 7.95], [3.81, 4.69, 8.79], [3.81, 7.41, 9.72], [5.72, 5.46, 10.56], [5.72, 8.2, 11.42], [3.82, 6.25, 12.28], [3.82, 8.98, 13.15], [5.72, 7.03, 14.02], [3.8, 5.09, 14.87], [3.83, 7.81, 15.8], [5.68, 5.88, 16.61], [5.72, 8.67, 17.58], [3.82, 6.67, 18.51], [1.96, 4.6, 19.36], [6.03, 7.61, 20.08], [5.72, 3.54, 7.21], [7.63, 1.86, 7.95], [5.72, 0.01, 8.79], [5.72, 2.73, 9.72], [7.63, 0.78, 10.56], [7.63, 3.52, 11.42], [5.72, 1.57, 12.28], [5.72, 4.3, 13.15], [7.63, 2.35, 14.02], [5.73, 0.4, 14.92], [5.73, 3.14, 15.73], [7.69, 1.2, 16.66], [7.63, 3.97, 17.45], [5.71, 1.93, 18.21], [7.77, 9.38, 19.27], [7.43, 2.81, 19.85], [7.63, 8.22, 7.21], [9.54, 6.54, 7.95], [7.63, 4.69, 8.79], [7.63, 7.41, 9.72], [9.54, 5.46, 10.56], [9.54, 8.2, 11.42], [7.63, 6.25, 12.28], [7.63, 8.98, 13.15], [9.54, 7.03, 14.02], [7.63, 5.1, 14.89], [7.64, 7.84, 15.76], [9.59, 5.86, 16.65], [9.58, 8.57, 17.53], [7.6, 6.61, 18.23], [5.69, 4.78, 19.2], [9.15, 7.07, 20.15], [6.83, 9.26, 33.18], [4.25, 3.77, 32.52], [3.9, 1.01, 31.79], [1.93, 0.92, 30.85], [5.31, 2.71, 29.99], [5.03, 0.05, 29.17], [3.08, -0.02, 28.32], [4.18, 3.64, 27.47], [3.91, 1.01, 26.65], [1.93, 0.93, 25.79], [5.34, 2.74, 24.89], [5.05, 0.07, 24.2], [3.08, -0.04, 23.34], [4.21, 3.71, 22.43], [3.99, 0.95, 21.81], [6.07, 3.65, 33.18], [7.31, 7.51, 32.52], [6.96, 4.75, 31.79], [4.99, 4.66, 30.85], [8.36, 6.46, 29.99], [8.08, 3.79, 29.17], [6.13, 3.72, 28.32], [7.23, 7.39, 27.47], [6.96, 4.73, 26.61], [5.01, 4.66, 25.76], [8.37, 6.45, 24.98], [8.12, 3.78, 24.03], [6.17, 3.79, 23.16], [7.33, 7.49, 22.46], [7.1, 4.89, 21.51], [9.12, 7.39, 33.18], [6.54, 1.9, 32.52], [10.01, 8.5, 31.79], [8.04, 8.41, 30.85], [7.6, 0.84, 29.99], [3.5, 7.53, 29.17], [9.18, 7.47, 28.32], [6.47, 1.77, 27.47], [10.04, 8.48, 26.65], [8.05, 8.4, 25.84], [7.61, 0.85, 24.87], [3.58, 7.51, 24.11], [9.2, 7.48, 23.39], [6.58, 1.93, 22.28], [10.05, 8.64, 21.9], [0.73, 1.77, 33.18], [9.6, 5.64, 32.52], [1.61, 2.88, 31.79], [7.27, 2.79, 30.85], [3.02, 4.58, 29.99], [2.74, 1.92, 29.17], [0.79, 1.85, 28.32], [9.52, 5.51, 27.47], [1.61, 2.88, 26.62], [7.29, 2.79, 25.76], [3.04, 4.59, 24.95], [2.74, 1.92, 24.11], [0.84, 1.84, 23.18], [9.5, 5.59, 22.44], [1.76, 2.69, 21.49], [3.78, 5.52, 33.18], [1.2, 0.02, 32.52], [4.67, 6.62, 31.79], [2.7, 6.53, 30.85], [6.07, 8.33, 29.99], [5.79, 5.66, 29.17], [3.84, 5.6, 28.32], [4.94, 9.26, 27.47], [4.69, 6.6, 26.63], [2.71, 6.53, 25.8], [6.09, 8.34, 24.97], [5.8, 5.71, 24.0], [3.83, 5.61, 23.21], [5.01, 9.26, 22.34], [4.17, 6.48, 21.32]], "largest_force_eV_per_A": 0.03}, "run_times": ["structure search with the learned potential PET-MAD and D3 (139 atoms): 244 s on 16 vCPUs (Intel Xeon).", "r²SCAN+rVV10 relaxation of a slab in our DFT code, 7 runs (64 to 139 atoms): 22 to 202 s each on 16 vCPUs (AMD EPYC, Intel Xeon).", "r²SCAN+rVV10 single point of a slab in our DFT code, 7 runs (64 to 139 atoms): 28 to 441 s each on 16 vCPUs (AMD EPYC, Intel Xeon)."]}